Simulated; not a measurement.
{"formula": "YAlGe", "space_group": "P-6m2", "property": "electric field gradients and quadrupole couplings", "method": {"name": "r²SCAN", "program": "dft", "known_error": "In our tests on 74 crystals, 83 quadrupole couplings of various elements lay typically 10% from the measured ones, and within 25% four times in five, though small ones can be far off."}, "notes": ["The gradients are for atoms at rest. Vzz is the tensor's principal value of largest size. A coupling is the size of eQVzz/h, for the isotope's tabulated quadrupole moment Q (Stone, IAEA, INDC(NDS)-0833, 2021)."], "caution": "Some of these results are doubtful; see the notes after them.", "structure": {"cell": {"a": 4.208, "c": 4.047}, "sites": [["Y", "1a", 0, 0, 0], ["Al", "1d", "1/3", "2/3", 0.5], ["Ge", "1f", "2/3", "1/3", 0.5]], "relaxed_in": "r²SCAN", "starting_structure": "a calculated one from the Alexandria database"}, "values": {"sites": {"Y": {"Vzz_1e21_V_per_m2": 1.16, "asymmetry": 0.0}, "Al": {"Vzz_1e21_V_per_m2": -0.42, "asymmetry": 0.0, "Vzz_axis": "along c", "isotope": "27Al", "quadrupole_coupling_size_MHz": 1.5, "highest_NQR_line_MHz": 0.449}, "Ge": {"Vzz_1e21_V_per_m2": -2.03, "asymmetry": 0.0, "isotope": "73Ge", "quadrupole_coupling_size_MHz": 9.63, "highest_NQR_line_MHz": 1.61}}}, "ground_state": {"method": "r²SCAN", "program": "dft", "energy_above_hull_meV_per_atom": 45, "magnetic_order": "none"}, "notes_on_the_results": {"notes": ["By Löwdin's projections, Al's p orbital along the axis of Vzz holds 0.88 electrons, and the two across it 0.69 each on average. These counts move charge from anions to cations, so they compare only between sites with like neighbours, and to about 0.03 electron. In our tests an imbalance of under 0.2 electron followed the gradient poorly.", "At Y and Ge, a coarser mesh of k-points may change the gradient by up to a quarter, or by 0.04 × 10²¹ V/m² where it is small.", "The remaining notes are on the crystal's structure and ground state.", "The crystal lies 45 meV per atom above another structure of this formula, a measured one (COD 9007848) in space group Cmcm."]}, "run_times": {"this_property": ["r²SCAN single point with electric field gradients (3 atoms, 20,412 k-points): 15 s on 16 vCPUs (Intel Xeon).", "r²SCAN single point with electric field gradients (3 atoms, 7,260 k-points): 11 s on 4 vCPUs (AMD EPYC).", "r²SCAN single point (3 atoms, 4,352 k-points): 22 s on 4 vCPUs (Intel Xeon).", "Together these used 6.2 vCPU-minutes."]}}